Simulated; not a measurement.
{"formula": "FeSnRuO6", "space_group": "P4_2nm", "property": "surface energy and work function", "of": {"face": "(0 0 1)", "terminations": ["FeO2, with RuO2 at 1.47 Å beneath it as cut", "SnO2, with RuO2 at 1.55 Å beneath it as cut"]}, "method": {"name": "r²SCAN on a slab", "program": "dft", "known_error": "In our r²SCAN tests on four faces of Fe and Ni, work functions were 0.25 to 1.0 eV too low, and Fe's mean surface energy matched measurement; other magnets' are untested."}, "notes": ["The slab was started in the crystal's magnetic order, and no other was tried at the face.", "The surface stress is rough: in our test on one face of a metal, it went from 0.8 to 1.9 N/m with the mesh and the thickness.", "The moments are sizes, for each element's outermost atoms, however deep those lie. Each is within a sphere whose radius is about 0.4 of its atom's shortest bond, so a change in that bond at the face changes the value by that alone.", "The cut breaks 9.4 Fe–O (2.01 Å) and 9.4 Sn–O (2.07 Å) bonds per nm², for the two new faces together.", "The slab's two sides differ, so its energy and stress are their means, and any pair of numbers is in the order of the terminations.", "The slab's atoms weren't shaken in DFT, so any distortion that orders the orbitals at the face may have been missed. In our tests with a U on six faces whose ions have a choice of orbitals, shaking lowered two surface energies, by 12 and 23%.", "The slab is bare and stoichiometric. A learned potential (PET-OMat) chose its cut and starting positions, from which r²SCAN relaxed it, with its middle held. A reconstruction may have been missed, and no other thickness was tried.", "The values leave out spin–orbit coupling.", "The remaining notes are on the crystal's structure and ground state.", "Without a U, r²SCAN can turn an insulating oxide or halide with moments into a metal.", "The magnetic orders were compared without spin–orbit coupling, which is strong on Ru, and can change which is lowest.", "r²SCAN can give a metal moments that are too large, or that the real one lacks, and can choose the wrong order."], "caution": "Some of these results are doubtful; see the notes after them.", "values": {"mean_surface_energy_J_per_m2": 1.79, "work_function_eV": [5.49, 5.13], "mean_tensile_surface_stress_averaged_over_directions_N_per_m": 1.9, "outer_atoms_move_out_from_slab_middle_A": [{"Fe": -0.23, "O": -0.06}, {"O": 0.09, "Sn": -0.17}], "moment_within_spheres_of_topmost_atoms_μB": [{"Fe": 3.4, "Ru": 1.22}, {"Fe": 3.78, "Ru": 1.38}], "their_moment_within_spheres_in_the_crystal_μB": [{"Fe": 3.8, "Ru": 1.47}, {"Fe": 3.8, "Ru": 1.47}]}, "structure": {"cell": {"a": 4.624, "c": 9.269}, "sites": [["Fe", "2a", 0, 0, 0], ["Sn", "2a", 0, 0, 0.3305], ["Ru", "2a", 0, 0, 0.6644], ["O", "4c", 0.1877, 0.1877, 0.8287], ["O", "4c", 0.1955, 0.1955, 0.5055], ["O", "4c", 0.2027, 0.2027, 0.1617]], "relaxed_in": "r²SCAN", "starting_structure": "a calculated one from the Alexandria database", "slab": {"atoms": 36, "thickness_A": 18.5, "surface_cell": {"a": 4.62, "b": 4.62, "gamma": 90.0}}}, "ground_state": {"method": "r²SCAN", "program": "dft", "energy_above_hull_meV_per_atom": 42, "magnetic_order": "ferrimagnetic"}, "notes_on_the_results": {"notes": ["In r²SCAN+U (U = 2.5 eV on Fe) the crystal is a metal. Here it's relaxed and cut without the U, which our slabs keep only for closed shells, or for magnets with a clear gap. The slab's d or f electrons may still have settled in other orbitals than the crystal's, which isn't checked directly.", "Another cut of this face gives 1.7 J/m², as the mean of its two sides.", "Another cut of this face gives 1.87 J/m², as the mean of its two sides."]}, "run_times": {"this_property": ["The learned potential PET-OMat, first guess at the structure, which DFT may not use (18 atoms): 14 s on 4 vCPUs (AMD EPYC).", "The learned potential PET-OMat, screening and relaxations of candidate slabs, 4 runs: from 1.8 min (at most 96 atoms, 1 face) to 4.7 min (at most 96 atoms, 11 faces) on 16 vCPUs (AMD EPYC), summing to 12 min.", "r²SCAN relaxation in a fixed cell, 6 runs (spin-polarised, cell with vacuum): from 87 s (36 atoms, 64 k-points, 6 steps) to 6.2 min (72 atoms, 32 k-points, 10 steps) on 16 vCPUs (AMD EPYC), summing to 22 min.", "r²SCAN single point, 10 runs (spin-polarised): from 38 s (18 atoms, 1,008 k-points) to 6.8 min (72 atoms, 72 k-points, cell with vacuum) on 16 vCPUs (AMD EPYC), summing to 32 min.", "Together these used 18 vCPU-hours.", "These runs were for 6 cuts of its faces together."]}}